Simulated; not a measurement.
{"formula": "NiPdSi", "space_group": "P-62m", "property": "Seebeck coefficient against doping and temperature", "of": {"carriers": "holes"}, "method": {"name": "Boltzmann equation at a constant relaxation time, on HSE06's bands with spin–orbit coupling, as our own script fitted them to its levels and r²SCAN's", "program": "The DFT code and BoltzTraP2 26.3.1", "known_error": "In our tests on five undoped semimetals at 300 K, it had the wrong sign in two, and missed the measured coefficients by 8 to 79 μV/K, while it gave another, Fe₂VAl, a false gap of about 1 eV. In later tests with the DFT code on ScAs and WSi₂, whose bands overlap by over 1 eV, it had the right signs, and missed their small coefficients by up to 7 μV/K. Our only test on a doped crystal whose bands overlap by over 0.1 eV in r²SCAN was Cu₃SbSe₄, which is really a semiconductor, and there it missed measured coefficients by up to 370 μV/K."}, "notes": ["Each mass is that of one parabolic band with as many holes and the same conductivity or Seebeck coefficient. Those are of the holes alone, and count the undoped crystal's own among them.", "The values without an axis are for grains of all orientations side by side.", "While one sign of carrier conducts, the coefficient depends on how the relaxation time changes with energy, and not on its length. The second set of values has scattering in proportion to the density of states, which in doped crystals missed measurements by more, nearly always falling short, and sometimes had the wrong sign. Among undoped semimetals it had the measured sign in CoSi, NbP, NbAs, TaAs and ScAs, but on r²SCAN's bands not in Fe₂VAl.", "Doping only moves the Fermi level in the static crystal's bands, which is crude at 10²¹ per cm³. Phonon drag and polarons are left out, and whether the crystal can be so doped or so heated isn't calculated.", "The remaining notes are on the crystal's structure and ground state.", "A real form can lie above another if it is made at high pressure or temperature. DFT can also misrank two forms, as r²SCAN puts rutile above anatase, and hcp Co above bcc."], "caution": "Some of these results are doubtful; see the notes after them.", "values": {"seebeck_coefficient_microvolt_per_K": null}, "structure": {"cell": {"a": 6.07, "c": 3.507}, "sites": [["Ni", "3f", 0.2523, 0, 0], ["Pd", "3g", 0.5989, 0, 0.5], ["Si", "1b", 0, 0, 0.5], ["Si", "2c", "1/3", "2/3", 0]], "relaxed_in": "r²SCAN", "starting_structure": "a calculated one from the Materials Project"}, "ground_state": {"method": "r²SCAN", "program": "dft", "energy_above_hull_meV_per_atom": 41, "magnetic_order": "none"}, "notes_on_the_results": {"notes": ["The fit to HSE06's levels misses by more than our check allows. The interpolation misses further points by about 16 meV, which is more than our check allows. So the figures are only a guide, and aren't counted as this crystal's values.", "The bands are r²SCAN's, corrected by a fit to HSE06's own levels at 63 k-points. Near the edges the fit misses a point that is left out of it by about 62 meV, on average.", "The bands have an overlap of 1.46 eV, against an overlap of 1.14 eV in r²SCAN with spin–orbit coupling. A narrow gap or an overlap can change much with the method, and these results with it. HSE06 was made self-consistent on a thin k-mesh, which can widen a narrow gap by about 0.05 eV.", "Within 0.3 eV of their top, the valence bands have maxima at a point near k = (0.5, 0, 0.19) (6 valleys, with one spin), at a point near k = (0.5, 0, 0.19) (6 valleys, with one spin, 0.07 eV lower) and at a point near k = (0.5, 0, 0.19) (6 valleys, 0.23 eV lower). Here k is in the reciprocal axes of the conventional cell. Near the conduction band's bottom the fit misses one of HSE06's own levels by 81 meV. Valleys with a barrier of under 15 meV between them count as one. Where the coupling parts the spins, a valley that is named for a point may lie beside it.", "BoltzTraP2 interpolated the bands from 744 k-points that symmetry leaves distinct, and misses further points in and around the overlap by about 16 meV.", "If the real crystal has a gap, even HSE06 may leave it too narrow or closed, since the structure was relaxed without one, which can move the bonds that set it.", "The undoped crystal's own electrons and holes change the coefficient by 10 μV/K or more up to 10²¹ per cm³ at 300 K, up to 10²¹ at 600 K and up to 10²¹ at 900 K, and the second set's often at heavier doping and lower temperature too. Those values hang on the overlap, and on giving electrons and holes the same relaxation time.", "The undoped values hang on the overlap, and the coefficient above all on the assumption that electrons and holes have the same relaxation time. At 900 K the two sets disagree even in its sign, so the bands alone don't settle it.", "The highest power factor is sought among the dopings of 10¹⁷ to 10²¹ per cm³ that give the coefficient the carriers' own sign, and leave the Fermi level within 0.5 eV of the overlap. At 300 and 600 K it is still rising at one of those limits. At 300, 600 and 900 K its coefficient is under 100 μV/K in size, so the carriers' own conduction of heat would leave a poor thermoelectric.", "The remaining notes are on the crystal's structure and ground state.", "The crystal lies 41 meV per atom above another structure of this formula, one built by analogy with a form of NiPdGe, in space group P4/nmm."]}, "run_times": {"this_property": ["r²SCAN+SOC single point with band energies, 11 runs (9 atoms, 588 k-points): from 26 s (bands at 9 k-points) to 55 s (bands at 125 k-points) on 16 vCPUs (AMD EPYC), summing to 7.0 min.", "Gaussian-process model of a hybrid's correction to the bands, 5 runs: 3 to 5 s each on 4 vCPUs (AMD EPYC), summing to 21 s.", "HSE06+SOC single point with band energies, 4 runs (9 atoms, 45 k-points, light settings): from 4.8 min (bands at 12 k-points) to 9.4 min (bands at 18 k-points) on 16 vCPUs (AMD EPYC), summing to 29 min.", "BoltzTraP2, band interpolation and Boltzmann transport (9 atoms, 34 bands, 744 irreducible k-points): 1.7 min on 4 vCPUs (AMD EPYC).", "BoltzTraP2, band interpolation and search for valleys (9 atoms, 34 bands, 744 irreducible k-points): 64 s on 4 vCPUs (AMD EPYC).", "Together these used 9.8 vCPU-hours."]}}